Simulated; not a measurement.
{"formula": "SiC", "crystal": "4H-SiC", "space_group": "P6_3mc", "property": "how much a point defect lowers the lattice thermal conductivity", "of": {"defect": "Sr on Si's site", "site": "2a (0, 0, 0)", "charge": -2, "unpaired_electrons": 0, "guest's_distance_from_that_site_in_r²SCAN_Å": 0.03, "masses_amu": {"Sr": 87.6, "Si": 28.1}, "1e20_per_cm3_as_percent_of_the_atoms": 0.1}, "series": ["Defects on Si's site in 4H-SiC, at a charge of −2, as scatterers of heat", "Sr on Si's site in 4H-SiC, at each charge, as a scatterer of heat", "Sr on Si's site in different crystals, at a charge of −2, as a scatterer of heat"], "method": {"programs": "VASP 6.6.1 for the forces, phono3py 4.13 for three-phonon scattering and the Boltzmann equation, FourPhonon 1.3 for four-phonon scattering, and our own scripts for the sum over the three lowest branches, isotope scattering (by Tamura's formula), relaxations, force constants and T-matrix", "steps": ["The defect's spin and starting structure were taken from a separate search of ours in VASP, among several structures. By that search's energies in r²SCAN, set against HSE06's band edges, this is its stable charge for Fermi levels from 1.95 to 3.14 eV above the valence-band top, in a gap of 3.14 eV.", "It was relaxed in r²SCAN in supercells of 72 and 256 sites, and from r²SCAN's structure in HSE06 and in PBEsol in 72, each at that method's own lattice constants, in a uniform background charge. Since one k-point can distort a defect in the small supercell, r²SCAN relaxed it there with 3 symmetric ones, and the force that one alone then leaves was taken out of the other two methods' relaxations. Its distances and stretching constants are given for the large supercell in r²SCAN, and for the small one in the other two.", "In each of those, force constants were calculated for the guest and its first neighbours, and for any far-moved or spin-bearing atoms and their neighbours, by moves of ±0.02 Å, with symmetry used for equivalent atoms. In r²SCAN's small supercell that was done for the nearest 18 atoms, out to about the second neighbours, and every method takes the outer ones' part from there. HSE06 and PBEsol take the change from the small supercell to the large one from r²SCAN. Further out, to about 8 Å, the change in the force constants comes from the defect's strain and the pure crystal's third-order constants.", "Each phonon's rate of scattering is the T-matrix's, which holds to all orders for one defect in an endless crystal (after Mingo and others, 2010). It's averaged over the defect's orientations, multiplied by the concentration, and added to the phonon's other rates. A rate that is given for a frequency is a weighted mean over the phonons within about 12% of it, each scaled to it as the fourth power (or within about 20% and as the square, for the pure crystal's). So near a sharp resonance it can be far from the rate at that very frequency. Mass and bonds interfere, so their separate parts don't add up to the whole. A resonance here is a frequency at which one scattering channel's phase shift rises through an odd multiple of π/2, where that channel scatters as strongly as it can. It may be sharp or very broad, and is counted only if the shift goes on by at least 0.1π before it falls back. The shifts are found with the crystal's spectrum smoothed over about 0.2% of its highest frequency, so a resonance that needs a sharper feature of that spectrum, such as a flat band's edge, isn't counted. In 200 tests on coarser grids of frequencies and wavevectors, 96% gave the same result within 3%. In the others the lowest resonance moved by up to 60%, or was found on only one grid.", "The pure crystal was relaxed in each method, at 0 K and with no thermal expansion. HSE06's was relaxed in r²SCAN with the hybrid's change in the forces and stress added, as found in a supercell of 72 atoms.", "Its harmonic force constants come from moving each atom by ±0.02 Å, in r²SCAN in a supercell of 256 atoms. HSE06's and PBEsol's are those, plus the method's own difference from r²SCAN in 72 atoms. Each supercell has one k-point, away from Γ, and a cutoff of 420 eV. The dipoles' long-range part has VASP's Born charges in PBEsol, and the electronic permittivity in r²SCAN from our DFT code. It's multiplied by 1.02 in HSE06 and 0.92 in PBEsol, as fitted to their distant force constants.", "Its third- and fourth-order constants were fitted to the forces in small, randomly shaken supercells, in r²SCAN and in PBEsol. HSE06 has no fit of its own. It takes r²SCAN's, with the third order multiplied by 1.03, the ratio of the two methods' cubic forces in one shaken supercell.", "The conductivity is the lattice's alone, with three-phonon, four-phonon and natural isotope scattering, and is a mean over directions unless one is named. Relaxation times were summed over a mesh of 3,703 wavevectors, except in the three lowest branches, which our own script summed over 6,000 distinct ones that crowd towards Γ. There the three- and four-phonon rates are interpolated, with the three-phonon ones near Γ calculated on meshes two and four times as fine. For longer waves than were calculated, both are taken to fall as the square of the frequency. What the full solution of the Boltzmann equation adds to the relaxation times' result was taken from a mesh of 1,125 wavevectors, and the tunnelling between branches was added."], "known_error": "This method missed our pass mark against measurements at 300 K. For 11 impurities that give few free carriers, r²SCAN's added thermal resistivity is typically off by a factor of 1.6, either way, where the mark was 1.5. The worst three are off by 2.5 to 3, and the conductivity itself typically by 22%. Of 21 pairs of their samples that differ clearly, 15 are in the right order. A twelfth impurity gave no result. It's much worse for dopants that give free carriers. For five in Si, 3C-SiC and GaN, the measured added resistivity is typically four times r²SCAN's, and can be far more, probably because the carriers' own scattering is left out. So these values aren't those of a crystal with that many free carriers. The change in the force constants is cut off beyond the nearest atoms, in every method alike. Against r²SCAN's own forces for a frozen sound wave, on ten dopants, that put the bonds' part of the scattering off by about 10% in the middle of the acoustic band, and by a typical factor of 1.5 (2.7 at worst) at the lowest frequencies tested, either way. Against published calculations of 12 defects, r²SCAN's added resistivity is within 40% for nine. For three shallow dopants it's about two to four times smaller than theirs, which we haven't explained."}, "results": {"r²SCAN": {"mean_conductivity_at_300_K_without_free_carriers_W_per_m_K": {"pure": 412, "1e17 per cm³": 408, "1e18 per cm³": 383, "1e19 per cm³": 293, "1e20 per cm³": 133, "1e21 per cm³": 39.2}, "defects_per_cm3_that_lower_it_by": {"a tenth": 1.7e+18, "half": 3.5e+19}, "with_1e20_defects_per_cm3": {"fall_at_300_K_percent": 68, "added_thermal_resistivity_at_300_K_m_K_per_kW": 5.1, "conductivity_at_300_K_with_part_of_the_scattering_W_per_m_K": {"the change of mass alone": 190, "the change of the bonds alone": 160}, "other_conductivities_W_per_m_K": {"across c, at 300 K": {"pure": 438, "with_defects": 138}, "along c, at 300 K": {"pure": 360, "with_defects": 122}, "at 200 K": {"pure": 898, "with_defects": 191}, "at 400 K": {"pure": 260, "with_defects": 106}, "at 600 K": {"pure": 150, "with_defects": 77.9}, "with boundaries that limit free paths to 20 nm, at 300 K": {"pure": 32.1, "with_defects": 24.2}, "with boundaries that limit free paths to 100 nm, at 300 K": {"pure": 93.8, "with_defects": 49.6}, "with boundaries that limit free paths to 1000 nm, at 300 K": {"pure": 233, "with_defects": 76.3}}, "below_which_half_of_the_heat_is_carried_by_relaxation_times_at_300_K": {"frequency_THz": {"pure": 5.1}, "free_path_nm": {"pure": 700}}, "mean_scattering_rates_of_phonons_at_300_K_per_ns": {"2 THz": {"by_the_defects": 2.7, "by_their_mass_alone": 0.38, "by_their_bonds_alone": 0.87, "in_the_pure_crystal": 1.9}, "3 THz": {"by_the_defects": 270, "by_their_mass_alone": 2.5, "by_their_bonds_alone": 6.5, "in_the_pure_crystal": 6.6}, "4 THz": {"by_the_defects": 170, "by_their_mass_alone": 13, "by_their_bonds_alone": 70, "in_the_pure_crystal": 6.6}, "6 THz": {"by_the_defects": 70, "by_their_mass_alone": 250, "by_their_bonds_alone": 170, "in_the_pure_crystal": 22}, "8 THz": {"by_the_defects": 130, "by_their_mass_alone": 100, "by_their_bonds_alone": 140, "in_the_pure_crystal": 30}, "12 THz": {"by_the_defects": 110, "by_their_mass_alone": 58, "by_their_bonds_alone": 82, "in_the_pure_crystal": 100}}}, "lowest_resonance": {"frequency_THz": 3.3}, "the_guest's_neighbours": [{"to": "3 C", "distance_Å": 2.32, "stretching_constant_eV_per_Å2": 10.1}, {"to": "1 C", "distance_Å": 2.35, "stretching_constant_eV_per_Å2": 9.4}], "Si's_neighbours_in_the_pure_crystal": [{"to": "4 C", "distance_Å": 1.88, "stretching_constant_eV_per_Å2": 10.2}], "principal_stiffnesses_against_moving_that_atom_alone_eV_per_Å2": {"Sr": [18.0, 18.0, 18.2], "Si in the pure crystal": [25.7, 26.7, 26.7]}}, "HSE06": {"mean_conductivity_at_300_K_without_free_carriers_W_per_m_K": {"pure": 454, "1e17 per cm³": 449, "1e18 per cm³": 421, "1e19 per cm³": 316, "1e20 per cm³": 138, "1e21 per cm³": 40.0}, "defects_per_cm3_that_lower_it_by": {"a tenth": 1.6e+18, "half": 3.1e+19}, "with_1e20_defects_per_cm3": {"fall_at_300_K_percent": 70, "added_thermal_resistivity_at_300_K_m_K_per_kW": 5.1, "conductivity_at_300_K_with_part_of_the_scattering_W_per_m_K": {"the change of mass alone": 201, "the change of the bonds alone": 166}, "other_conductivities_W_per_m_K": {"across c, at 300 K": {"pure": 482, "with_defects": 143}, "along c, at 300 K": {"pure": 396, "with_defects": 127}, "at 200 K": {"pure": 973, "with_defects": 194}, "at 400 K": {"pure": 287, "with_defects": 111}, "at 600 K": {"pure": 165, "with_defects": 82.8}, "with boundaries that limit free paths to 20 nm, at 300 K": {"pure": 33.0, "with_defects": 24.8}, "with boundaries that limit free paths to 100 nm, at 300 K": {"pure": 98.2, "with_defects": 51.5}, "with boundaries that limit free paths to 1000 nm, at 300 K": {"pure": 251, "with_defects": 79.6}}, "below_which_half_of_the_heat_is_carried_by_relaxation_times_at_300_K": {"frequency_THz": {"pure": 5.1}, "free_path_nm": {"pure": 820}}, "mean_scattering_rates_of_phonons_at_300_K_per_ns": {"2 THz": {"by_the_defects": 3.0, "by_their_mass_alone": 0.38, "by_their_bonds_alone": 0.95, "in_the_pure_crystal": 1.8}, "3 THz": {"by_the_defects": 470, "by_their_mass_alone": 2.5, "by_their_bonds_alone": 7.6, "in_the_pure_crystal": 6.0}, "4 THz": {"by_the_defects": 130, "by_their_mass_alone": 13, "by_their_bonds_alone": 110, "in_the_pure_crystal": 5.9}, "6 THz": {"by_the_defects": 67, "by_their_mass_alone": 250, "by_their_bonds_alone": 140, "in_the_pure_crystal": 20}, "8 THz": {"by_the_defects": 130, "by_their_mass_alone": 99, "by_their_bonds_alone": 130, "in_the_pure_crystal": 30}, "12 THz": {"by_the_defects": 110, "by_their_mass_alone": 59, "by_their_bonds_alone": 83, "in_the_pure_crystal": 91}}}, "lowest_resonance": {"frequency_THz": 3.2}, "the_guest's_neighbours": [{"to": "3 C"}, {"to": "1 C", "distance_Å": 2.32, "stretching_constant_eV_per_Å2": 10.2}], "Si's_neighbours_in_the_pure_crystal": [{"to": "4 C", "distance_Å": 1.88}], "principal_stiffnesses_against_moving_that_atom_alone_eV_per_Å2": {"Sr": [17.9, 17.9, 18.1], "Si in the pure crystal": [26.3, 27.4, 27.4]}}, "PBEsol": {"mean_conductivity_at_300_K_without_free_carriers_W_per_m_K": {"pure": 415, "1e17 per cm³": 410, "1e18 per cm³": 386, "1e19 per cm³": 290, "1e20 per cm³": 128, "1e21 per cm³": 37.5}, "defects_per_cm3_that_lower_it_by": {"a tenth": 1.6e+18, "half": 3.2e+19}, "with_1e20_defects_per_cm3": {"fall_at_300_K_percent": 69, "added_thermal_resistivity_at_300_K_m_K_per_kW": 5.4, "conductivity_at_300_K_with_part_of_the_scattering_W_per_m_K": {"the change of mass alone": 185, "the change of the bonds alone": 152}, "other_conductivities_W_per_m_K": {"across c, at 300 K": {"pure": 440, "with_defects": 133}, "along c, at 300 K": {"pure": 363, "with_defects": 118}, "at 200 K": {"pure": 888, "with_defects": 180}, "at 400 K": {"pure": 262, "with_defects": 103}, "at 600 K": {"pure": 151, "with_defects": 76.2}, "with boundaries that limit free paths to 20 nm, at 300 K": {"pure": 31.6, "with_defects": 23.8}, "with boundaries that limit free paths to 100 nm, at 300 K": {"pure": 92.0, "with_defects": 48.8}, "with boundaries that limit free paths to 1000 nm, at 300 K": {"pure": 230, "with_defects": 75.2}}, "below_which_half_of_the_heat_is_carried_by_relaxation_times_at_300_K": {"frequency_THz": {"pure": 4.9}, "free_path_nm": {"pure": 850}}, "mean_scattering_rates_of_phonons_at_300_K_per_ns": {"2 THz": {"by_the_defects": 4.1, "by_their_mass_alone": 0.44, "by_their_bonds_alone": 1.1, "in_the_pure_crystal": 2.2}, "3 THz": {"by_the_defects": 860, "by_their_mass_alone": 3.0, "by_their_bonds_alone": 10, "in_the_pure_crystal": 6.0}, "4 THz": {"by_the_defects": 85, "by_their_mass_alone": 16, "by_their_bonds_alone": 240, "in_the_pure_crystal": 5.8}, "6 THz": {"by_the_defects": 70, "by_their_mass_alone": 270, "by_their_bonds_alone": 110, "in_the_pure_crystal": 23}, "8 THz": {"by_the_defects": 130, "by_their_mass_alone": 80, "by_their_bonds_alone": 130, "in_the_pure_crystal": 35}, "12 THz": {"by_the_defects": 110, "by_their_mass_alone": 57, "by_their_bonds_alone": 79, "in_the_pure_crystal": 100}}}, "lowest_resonance": {"frequency_THz": 3.0}, "the_guest's_neighbours": [{"to": "3 C"}, {"to": "1 C", "distance_Å": 2.33, "stretching_constant_eV_per_Å2": 9.5}], "Si's_neighbours_in_the_pure_crystal": [{"to": "4 C", "distance_Å": 1.89, "stretching_constant_eV_per_Å2": 10.3}], "principal_stiffnesses_against_moving_that_atom_alone_eV_per_Å2": {"Sr": [16.9, 16.9, 16.9], "Si in the pure crystal": [24.6, 25.6, 25.6]}}}, "structure": {"host": {"cell_in_Å": {"r²SCAN": {"a": 3.076, "c": 10.071}, "HSE06": {"a": 3.069, "c": 10.048}, "PBEsol": {"a": 3.079, "c": 10.08}}, "sites_in_r²SCAN": [["Si", "2a", 0.0, 0.0, 0.0], ["Si", "2b", 0.3333, 0.6667, 0.25], ["C", "2a", 0.0, 0.0, 0.1874], ["C", "2b", 0.3333, 0.6667, 0.4381]], "starting_structure": "a calculated one from the Alexandria database"}, "the_guest's_place_in_r²SCAN_as_fractions_of_the_cell": [0.0, 0.0, 0.003], "nearby_atoms_in_r²SCAN_in_Å_from_the_guest_with_x_along_a_and_y_in_the_plane_of_a_and_b": [["Sr", 0.0, 0.0, 0.0], ["C", 1.88, 1.09, -0.82], ["C", -1.88, 1.09, -0.82], ["C", 0.0, -2.17, -0.82], ["C", 0.0, 0.0, 2.35], ["Si", -1.59, 2.69, -0.07], ["Si", 1.53, -2.72, -0.07], ["Si", 3.12, 0.03, -0.07], ["Si", 1.59, 2.69, -0.07], ["Si", -3.12, 0.03, -0.07], ["Si", -1.53, -2.72, -0.07], ["Si", 0.0, 1.79, 2.57], ["Si", 1.55, -0.89, 2.57], ["Si", -1.55, -0.89, 2.57], ["C", 0.0, 0.0, -3.14], ["Si", 1.6, 0.92, -2.57], ["Si", -1.6, 0.92, -2.57], ["Si", 0.0, -1.84, -2.57]]}, "notes": {"on all the methods": ["These values are for this defect alone, spread at random, with no clusters or precipitates. The higher concentrations may be far more than the crystal can dissolve.", "A charged defect comes with free carriers or with other defects that balance its charge, and their own scattering is left out, as is any heat that carriers conduct. For a shallow dopant, the free carriers can scatter more than the dopant does.", "The charge's pull on the ions is included only within the supercell. In 16 tests in r²SCAN, carrying it on to 11 Å by Coulomb's law typically raised the added resistivity by about 10% (from −4 to +21%), so it's probably a little low here, unless other charges screen that pull. The rates at the lowest frequencies typically rose by half, and at most nearly threefold, while some others fell. In 56 more tests it moved the lowest resonance by over 10% in about a tenth, and at most by a factor of two.", "Spin–orbit coupling is left out.", "In r²SCAN, the added resistivity at 1e20 per cm³ changes by 4.3% without the finest mesh of wavevectors, by relaxation times, and by under 0.1% if the second neighbours' own force constants come from the strain alone.", "In the small supercell, one k-point leaves a force of up to 0.28 eV/Å in r²SCAN on the structure that was relaxed with several. So the defect feels its periodic images strongly there, and the other methods' differences from r²SCAN are less sure.", "The pure crystal's own force constants and scattering rates were calculated once beforehand, in 392 core-hours, which the runs below leave out.", "VASP prints its BRMIX warning once in a charged cell's first, rough run, since that starts from neutral atoms' density. That one is harmless."], "on r²SCAN": ["Left free, it lost some of the symmetry of r²SCAN's structure in the small supercell, but gained only 1 meV by that. The single k-point lacks that symmetry too and is the likely cause, so it was relaxed again with the symmetry held, and that is the structure used."]}, "run_times": ["r²SCAN relaxation in VASP, 5 runs (72 to 256 atoms): 575 to 2,131 s each on 32 vCPUs (AMD EPYC).", "r²SCAN relaxation in VASP (72 atoms): 71 s on 16 vCPUs (AMD EPYC).", "r²SCAN force constants in VASP (72 atoms): 1,402 s on 16 vCPUs (Intel Xeon).", "the change in the force constants, and the supercell's stability, 4 runs: 1 to 2 s each on 4 vCPUs (AMD EPYC, Intel Xeon).", "r²SCAN force constants in VASP, 6 runs (256 atoms): 1,620 to 2,609 s each on 32 vCPUs (AMD EPYC, Intel Xeon).", "the T-matrix, and the Boltzmann equation in phono3py, 3 runs: 240 to 363 s each on 16 vCPUs (AMD EPYC, Intel Xeon).", "the scattering's phase shifts, for any resonances, 3 runs: 57 to 75 s each on 16 vCPUs (AMD EPYC, Intel Xeon).", "HSE06 relaxation in VASP (72 atoms): 460 s on 16 vCPUs (AMD EPYC).", "HSE06 force constants in VASP, 2 runs (72 atoms): 814 to 3,369 s each on 16 vCPUs (AMD EPYC).", "PBEsol relaxation in VASP (72 atoms): 88 s on 16 vCPUs (AMD EPYC).", "PBEsol force constants in VASP (72 atoms): 630 s on 16 vCPUs (Intel Xeon)."]}